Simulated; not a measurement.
{"formula": "Tb2TeS2", "space_group": "Immm", "property": "effective masses", "method": {"name": "r²SCAN+rVV10 without spin–orbit coupling or phonons, as the bare bands' conductivity masses, averaged over each edge's carriers at 300 K", "program": "Our DFT code and BoltzTraP2 26.3.1", "known_error": "We have no test with 4f electrons in the core, and in our tests against HSE06 with spin–orbit coupling, r²SCAN's mean masses were 8% off for the electrons of 12 semiconductors and 13% off for the holes of nine, which were mostly too light."}, "notes": ["A carrier's mass is the harmonic mean over directions.", "The distance to the next band is the least at one k-point, among the states within 0.1 eV of the edge.", "Spin–orbit coupling on its heavy atoms can change the masses markedly.", "Real 4f levels, which are left out, can lie within the gap, and then take the place of a band edge.", "Coordinates of k are in the reciprocal axes of the conventional cell.", "The remaining notes are on the crystal's structure and ground state.", "Tb is calculated as trivalent, with its 4f electrons held in the core, so their moment and levels are left out. Its PAW file is pslibrary's, regenerated with an added f projector that was set by agreement with VASP.", "The gap in r²SCAN+rVV10 is usually too narrow, but the 4f levels that are left out, above all Pr's and Tb's, can really lie inside a wide gap, and make the real one narrower still.", "With spin–orbit coupling a gap in r²SCAN+rVV10 is usually too narrow, so it needn't be nearer the real one than the gap without.", "The ground state's values with spin–orbit coupling are our DFT code's without it, plus the changes that VASP finds in r²SCAN, since our DFT code can't add it with our PAW files that hold 4f electrons in the core."], "caution": "The crystal's structure or ground state is in some doubt; see the notes after the results.", "values": {"electron_mass_mₑ": 0.42, "electron_masses_by_direction_mₑ": {"along a": 0.21, "along c": 0.69, "along b": 1.3}, "electron_density_of_states_mass_mₑ": 0.57, "effective_density_of_conduction_states_at_300_K_per_cm3": 1.1e+19, "conduction_bottom_at": "zone-boundary point k = (0, 0, 1)", "distance_to_the_next_conduction_band_eV": 0.49, "hole_mass_mₑ": 0.49, "hole_masses_by_direction_mₑ": {"along a": 0.22, "along c": 0.98, "along b": 1.7}, "hole_density_of_states_mass_mₑ": 0.67, "effective_density_of_valence_states_at_300_K_per_cm3": 1.4e+19, "valence_top_at": "Γ", "distance_to_the_next_valence_band_eV": 0.25}, "structure": {"cell": {"a": 4.193, "b": 5.356, "c": 13.423}, "sites": [["Tb", "4i", 0, 0, 0.1665], ["Te", "2b", 0, 0.5, 0.5], ["S", "4j", 0.5, 0, 0.2976]], "relaxed_in": "r²SCAN+rVV10", "starting_structure": "a calculated one from the Materials Project"}, "ground_state": {"method": "r²SCAN+rVV10", "program": "our DFT code", "energy_above_hull_meV_per_atom": 27, "magnetic_order_without_4f_moments": "none"}, "notes_on_the_results": {"notes": ["The remaining notes are on the crystal's structure and ground state.", "Another structure of this formula, one built by analogy with a form of Nd₂TeS₂, in space group P-3m1, lies 14 meV per atom below the crystal.", "The ground state's band edges weren't searched for again with spin–orbit coupling, so its gap with that may be too wide."]}, "run_times": {"this_property": ["Our DFT code, r²SCAN+rVV10 single point with band energies (5 atoms, 72 k-points, bands at 65 k-points): 13 s on 4 vCPUs (Intel Xeon).", "Our DFT code, r²SCAN+rVV10 single point with band energies, 5 runs (5 atoms, 72 k-points): from 7 s to 13 s (both of those: bands at 255 k-points) on 16 vCPUs (Intel Xeon), summing to 48 s.", "BoltzTraP2, band interpolation and Boltzmann transport (5 atoms, 5 bands, 827 irreducible k-points): 38 s on 4 vCPUs (AMD EPYC).", "Together these used 16 vCPU-minutes."]}}